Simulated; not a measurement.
{"material": "amorphous Si₀.₈Al₀.₂O₁.₆₃N₀.₁₈ on 4H-SiC", "family": "amorphous insulators on GaN and silicon carbide", "design": {"channel": "4H-SiC", "host": "Si", "guest": "Al", "share": 0.2, "nitrogen": 0.1}, "what": "one periodic stack of amorphous Si₀.₈Al₀.₂O₁.₆₃N₀.₁₈ and 4H-SiC(0001), with two interfaces", "formula": "Al8C120H24N8O76Si152", "method": "Quenched from the melt with the learned potential PET-MAD, and partly relaxed in r²SCAN with the channel's inner planes held. The barriers use this stack's line-up, HSE06 edges for the channel, and dielectric-dependent PBE0 edges for the vibrating glass. The channel is two mirrored halves, whose backs are capped with hydrogen and face each other across a gap.", "check_against_measurements": {"summary": "Barriers for holes were compared with 18 photoemission values from three groups, mostly of simple oxides on GaN. A change of insulator within one group's values was 0.63 eV off, against 1.03 eV for predicting no change, but among the metal oxides alone it was hardly better than predicting no change. Barriers for electrons failed the same check (1.6 eV off, no better than no change), and oxynitrides, the interface's own dipole and the other properties are unchecked.", "properties": {"barrier for holes": {"bar": "missed, with an error in a change of 0.63 eV, where 0.5 was allowed and predicting no change gives 1.03", "least_change_taken_as_resolved": "0.65 eV"}}, "failed": {"barrier for electrons": "an error in a change of 1.63 eV, against a bar of 0.50 and 1.60 for predicting no change"}}, "known_limit": "Against 12 measured cases on GaN and SiC, ten of this method's conduction edges were within about 0.8 eV, as often high as low. MgO's was about 3 eV too low, and that of an oxide of Al and Ti 1.5 eV too high. So a change in the barrier for electrons between insulators was no better than predicting none.", "caveats": ["By our own rule, a cell is partly crystallised if its cations' strongest Bragg peak is over half a perfect crystal's. Glassy ones have 0.15 to 0.4 of it, and some lie between.", "The hybrid's gaps of these glasses can miss those of real films by about 2 eV either way. Silica's is 9.9 eV against a measured 8.9 (Afanas'ev and Stesmans, 2000), and MgO's barriers on GaN are 2.3 eV for holes and 0.1 for electrons, against a measured 1.2 and 2.8 (Supardan and colleagues, 2019)."], "against_photoemission": "This very pair wasn't compared. In the check's SiO₂ on 4H-SiC, the insulator's conduction edge over the channel's valence edge is 0.13 eV above one group's measured value, and the barrier for holes is 0.88 eV above one group's measured value. Nitrogen moves the valence edge, and this design may miss by another amount.", "quench_ps": 13.8, "partly_crystallised": false, "strongest_bragg_peak_of_the_cations": 0.273, "barriers_ev": {"electrons": 2.596, "holes": 2.489}, "r2scan_gap_at_one_k_point_ev": 1.983, "largest_force_left_ev_angstrom": 0.089, "structure_from_learned_potential": {"lattice_angstrom": [[9.228, 5.328, 0.0], [-9.228, 5.328, 0.0], [0.0, 0.0, 47.476]], "sites_fractional": [["Si", 0.997, 0.5082, 0.5773], ["Si", 0.1645, 0.8306, 0.5764], ["Si", 0.9941, 0.9999, 0.5792], ["Si", 0.1653, 0.3428, 0.5779], ["Si", 0.3419, 0.6755, 0.578], ["Si", 0.3306, 0.1591, 0.5797], ["Si", 0.4958, 0.5007, 0.576], ["Si", 0.6685, 0.8404, 0.5778], ["Si", 0.4999, 0.0026, 0.5746], ["Si", 0.6626, 0.3362, 0.5765], ["Si", 0.8251, 0.6635, 0.5773], ["Si", 0.8278, 0.176, 0.5776], ["C", 0.1692, 0.6684, 0.5641], ["C", 0.3289, 0.9979, 0.5631], ["C", 0.1653, 0.1685, 0.5675], ["C", 0.3325, 0.5042, 0.564], ["C", 0.5044, 0.8386, 0.5631], ["C", 0.4928, 0.3298, 0.5643], ["C", 0.664, 0.6704, 0.5639], ["C", 0.8338, 0.0078, 0.5648], ["C", 0.6635, 0.1712, 0.5631], ["C", 0.829, 0.5015, 0.5631], ["C", 0.9962, 0.8324, 0.5657], ["C", 0.9973, 0.3387, 0.5646], ["Si", 0.1675, 0.667, 0.5243], ["Si", 0.3323, 0.9997, 0.5238], ["Si", 0.1667, 0.167, 0.5254], ["Si", 0.3331, 0.5008, 0.5242], ["Si", 0.5009, 0.8338, 0.5238], ["Si", 0.4981, 0.3318, 0.5244], ["Si", 0.6662, 0.6675, 0.5242], ["Si", 0.8335, 0.0017, 0.5246], ["Si", 0.6665, 0.1677, 0.5237], ["Si", 0.8325, 0.5002, 0.5239], ["Si", 0.999, 0.8329, 0.5247], ["Si", 0.9994, 0.3342, 0.5245], ["C", 0.1667, 0.5, 0.511], ["C", 0.3333, 0.8333, 0.511], ["C", 0.1667, 1.0, 0.511], ["C", 0.3333, 0.3333, 0.511], ["C", 0.5, 0.6667, 0.511], ["C", 0.5, 0.1667, 0.511], ["C", 0.6667, 0.5, 0.511], ["C", 0.8333, 0.8333, 0.511], ["C", 0.6667, 1.0, 0.511], ["C", 0.8333, 0.3333, 0.511], ["C", 0.0, 0.6667, 0.511], ["C", 0.0, 0.1667, 0.511], ["Si", 0.1667, 0.5, 0.4711], ["Si", 0.3333, 0.8333, 0.4711], ["Si", 0.1667, 1.0, 0.4711], ["Si", 0.3333, 0.3333, 0.4711], ["Si", 0.5, 0.6667, 0.4711], ["Si", 0.5, 0.1667, 0.4711], ["Si", 0.6667, 0.5, 0.4711], ["Si", 0.8333, 0.8333, 0.4711], ["Si", 0.6667, 1.0, 0.4711], ["Si", 0.8333, 0.3333, 0.4711], ["Si", 0.0, 0.6667, 0.4711], ["Si", 0.0, 0.1667, 0.4711], ["C", 0.1667, 0.6667, 0.4579], ["C", 0.3333, 0.0, 0.4579], ["C", 0.1667, 0.1667, 0.4579], ["C", 0.3333, 0.5, 0.4579], ["C", 0.5, 0.8333, 0.4579], ["C", 0.5, 0.3333, 0.4579], ["C", 0.6667, 0.6667, 0.4579], ["C", 0.8333, 0.0, 0.4579], ["C", 0.6667, 0.1667, 0.4579], ["C", 0.8333, 0.5, 0.4579], ["C", 0.0, 0.8333, 0.4579], ["C", 0.0, 0.3333, 0.4579], ["Si", 0.1667, 0.6667, 0.4181], ["Si", 0.3333, 0.0, 0.4181], ["Si", 0.1667, 0.1667, 0.4181], ["Si", 0.3333, 0.5, 0.4181], ["Si", 0.5, 0.8333, 0.4181], ["Si", 0.5, 0.3333, 0.4181], ["Si", 0.6667, 0.6667, 0.4181], ["Si", 0.8333, 0.0, 0.4181], ["Si", 0.6667, 0.1667, 0.4181], ["Si", 0.8333, 0.5, 0.4181], ["Si", 0.0, 0.8333, 0.4181], ["Si", 0.0, 0.3333, 0.4181], ["C", 1.0, 0.5, 0.405], ["C", 0.1667, 0.8333, 0.405], ["C", 0.0, 0.0, 0.405], ["C", 0.1667, 0.3333, 0.405], ["C", 0.3333, 0.6667, 0.405], ["C", 0.3333, 0.1667, 0.405], ["C", 0.5, 0.5, 0.405], ["C", 0.6667, 0.8333, 0.405], ["C", 0.5, 1.0, 0.405], ["C", 0.6667, 0.3333, 0.405], ["C", 0.8333, 0.6667, 0.405], ["C", 0.8333, 0.1667, 0.405], ["Si", 1.0, 0.5, 0.3651], ["Si", 0.1667, 0.8333, 0.3651], ["Si", 0.0, 0.0, 0.3651], ["Si", 0.1667, 0.3333, 0.3651], ["Si", 0.3333, 0.6667, 0.3651], ["Si", 0.3333, 0.1667, 0.3651], ["Si", 0.5, 0.5, 0.3651], ["Si", 0.6667, 0.8333, 0.3651], ["Si", 0.5, 1.0, 0.3651], ["Si", 0.6667, 0.3333, 0.3651], ["Si", 0.8333, 0.6667, 0.3651], ["Si", 0.8333, 0.1667, 0.3651], ["C", 0.1667, 0.6667, 0.3518], ["C", 0.3333, 0.0, 0.3518], ["C", 0.1667, 0.1667, 0.3518], ["C", 0.3333, 0.5, 0.3518], ["C", 0.5, 0.8333, 0.3518], ["C", 0.5, 0.3333, 0.3518], ["C", 0.6667, 0.6667, 0.3518], ["C", 0.8333, 0.0, 0.3518], ["C", 0.6667, 0.1667, 0.3518], ["C", 0.8333, 0.5, 0.3518], ["C", 0.0, 0.8333, 0.3518], ["C", 0.0, 0.3333, 0.3518], ["H", 0.1667, 0.6667, 0.3293], ["H", 0.3333, 0.0, 0.3293], ["H", 0.1667, 0.1667, 0.3293], ["H", 0.3333, 0.5, 0.3293], ["H", 0.5, 0.8333, 0.3293], ["H", 0.5, 0.3333, 0.3293], ["H", 0.6667, 0.6667, 0.3293], ["H", 0.8333, 0.0, 0.3293], ["H", 0.6667, 0.1667, 0.3293], ["H", 0.8333, 0.5, 0.3293], ["H", 0.0, 0.8333, 0.3293], ["H", 0.0, 0.3333, 0.3293], ["Si", 0.0065, 0.5133, 0.9996], ["Si", 0.1744, 0.841, 0.9983], ["Si", 0.0022, 0.0023, 0.9988], ["Si", 0.1666, 0.3409, 0.0001], ["Si", 0.3393, 0.6719, 0.001], ["Si", 0.3388, 0.1671, 0.9994], ["Si", 0.4972, 0.4951, 0.0018], ["Si", 0.6695, 0.834, 0.0024], ["Si", 0.5057, 0.0002, 0.002], ["Si", 0.6685, 0.3344, 0.0023], ["Si", 0.8257, 0.6609, 0.9957], ["Si", 0.8408, 0.173, 0.0002], ["C", 0.1736, 0.6748, 0.0129], ["C", 0.3373, 0.0024, 0.0134], ["C", 0.1699, 0.1705, 0.0115], ["C", 0.334, 0.5026, 0.0133], ["C", 0.5036, 0.8343, 0.0155], ["C", 0.5001, 0.3314, 0.0151], ["C", 0.6672, 0.6647, 0.0127], ["C", 0.8376, 0.0036, 0.0131], ["C", 0.6719, 0.1684, 0.0133], ["C", 0.8357, 0.5044, 0.0125], ["C", 0.9986, 0.8307, 0.01], ["C", 0.0021, 0.3414, 0.0136], ["Si", 0.168, 0.6685, 0.0529], ["Si", 0.3336, 0.0002, 0.0531], ["Si", 0.1673, 0.1674, 0.0524], ["Si", 0.3331, 0.5003, 0.0533], ["Si", 0.5002, 0.8332, 0.0541], ["Si", 0.4993, 0.3324, 0.0539], ["Si", 0.6675, 0.666, 0.0529], ["Si", 0.8345, 0.001, 0.0531], ["Si", 0.6678, 0.1669, 0.0533], ["Si", 0.834, 0.5018, 0.0527], ["Si", 0.9991, 0.832, 0.0517], ["Si", 0.0002, 0.335, 0.0532], ["C", 0.1667, 0.5, 0.0662], ["C", 0.3333, 0.8333, 0.0662], ["C", 0.1667, 1.0, 0.0662], ["C", 0.3333, 0.3333, 0.0662], ["C", 0.5, 0.6667, 0.0662], ["C", 0.5, 0.1667, 0.0662], ["C", 0.6667, 0.5, 0.0662], ["C", 0.8333, 0.8333, 0.0662], ["C", 0.6667, 1.0, 0.0662], ["C", 0.8333, 0.3333, 0.0662], ["C", 0.0, 0.6667, 0.0662], ["C", 0.0, 0.1667, 0.0662], ["Si", 0.1667, 0.5, 0.1061], ["Si", 0.3333, 0.8333, 0.1061], ["Si", 0.1667, 1.0, 0.1061], ["Si", 0.3333, 0.3333, 0.1061], ["Si", 0.5, 0.6667, 0.1061], ["Si", 0.5, 0.1667, 0.1061], ["Si", 0.6667, 0.5, 0.1061], ["Si", 0.8333, 0.8333, 0.1061], ["Si", 0.6667, 1.0, 0.1061], ["Si", 0.8333, 0.3333, 0.1061], ["Si", 0.0, 0.6667, 0.1061], ["Si", 0.0, 0.1667, 0.1061], ["C", 0.1667, 0.6667, 0.1194], ["C", 0.3333, 0.0, 0.1194], ["C", 0.1667, 0.1667, 0.1194], ["C", 0.3333, 0.5, 0.1194], ["C", 0.5, 0.8333, 0.1194], ["C", 0.5, 0.3333, 0.1194], ["C", 0.6667, 0.6667, 0.1194], ["C", 0.8333, 0.0, 0.1194], ["C", 0.6667, 0.1667, 0.1194], ["C", 0.8333, 0.5, 0.1194], ["C", 0.0, 0.8333, 0.1194], ["C", 0.0, 0.3333, 0.1194], ["Si", 0.1667, 0.6667, 0.1591], ["Si", 0.3333, 0.0, 0.1591], ["Si", 0.1667, 0.1667, 0.1591], ["Si", 0.3333, 0.5, 0.1591], ["Si", 0.5, 0.8333, 0.1591], ["Si", 0.5, 0.3333, 0.1591], ["Si", 0.6667, 0.6667, 0.1591], ["Si", 0.8333, 0.0, 0.1591], ["Si", 0.6667, 0.1667, 0.1591], ["Si", 0.8333, 0.5, 0.1591], ["Si", 0.0, 0.8333, 0.1591], ["Si", 0.0, 0.3333, 0.1591], ["C", 1.0, 0.5, 0.1722], ["C", 0.1667, 0.8333, 0.1722], ["C", 0.0, 0.0, 0.1722], ["C", 0.1667, 0.3333, 0.1722], ["C", 0.3333, 0.6667, 0.1722], ["C", 0.3333, 0.1667, 0.1722], ["C", 0.5, 0.5, 0.1722], ["C", 0.6667, 0.8333, 0.1722], ["C", 0.5, 1.0, 0.1722], ["C", 0.6667, 0.3333, 0.1722], ["C", 0.8333, 0.6667, 0.1722], ["C", 0.8333, 0.1667, 0.1722], ["Si", 1.0, 0.5, 0.2121], ["Si", 0.1667, 0.8333, 0.2121], ["Si", 0.0, 0.0, 0.2121], ["Si", 0.1667, 0.3333, 0.2121], ["Si", 0.3333, 0.6667, 0.2121], ["Si", 0.3333, 0.1667, 0.2121], ["Si", 0.5, 0.5, 0.2121], ["Si", 0.6667, 0.8333, 0.2121], ["Si", 0.5, 1.0, 0.2121], ["Si", 0.6667, 0.3333, 0.2121], ["Si", 0.8333, 0.6667, 0.2121], ["Si", 0.8333, 0.1667, 0.2121], ["C", 0.1667, 0.6667, 0.2254], ["C", 0.3333, 0.0, 0.2254], ["C", 0.1667, 0.1667, 0.2254], ["C", 0.3333, 0.5, 0.2254], ["C", 0.5, 0.8333, 0.2254], ["C", 0.5, 0.3333, 0.2254], ["C", 0.6667, 0.6667, 0.2254], ["C", 0.8333, 0.0, 0.2254], ["C", 0.6667, 0.1667, 0.2254], ["C", 0.8333, 0.5, 0.2254], ["C", 0.0, 0.8333, 0.2254], ["C", 0.0, 0.3333, 0.2254], ["H", 0.1667, 0.6667, 0.248], ["H", 0.3333, 0.0, 0.248], ["H", 0.1667, 0.1667, 0.248], ["H", 0.3333, 0.5, 0.248], ["H", 0.5, 0.8333, 0.248], ["H", 0.5, 0.3333, 0.248], ["H", 0.6667, 0.6667, 0.248], ["H", 0.8333, 0.0, 0.248], ["H", 0.6667, 0.1667, 0.248], ["H", 0.8333, 0.5, 0.248], ["H", 0.0, 0.8333, 0.248], ["H", 0.0, 0.3333, 0.248], ["O", 0.3604, 0.3918, 0.8191], ["Si", 0.0084, 0.2787, 0.9458], ["O", 0.4501, 0.2069, 0.6795], ["O", 0.3157, 0.165, 0.7272], ["Al", 0.734, 0.1411, 0.8629], ["Si", 0.3511, 0.0842, 0.7033], ["O", 0.7206, 0.1935, 0.7231], ["N", 0.8726, 0.2171, 0.7734], ["O", 0.4457, 0.4359, 0.6984], ["O", 0.6281, 0.4835, 0.6568], ["O", 0.2301, 0.8843, 0.8623], ["Si", 0.4666, 0.3527, 0.8006], ["O", 0.1606, 0.6987, 0.7131], ["Si", 0.7374, 0.6173, 0.7768], ["Al", 0.2261, 0.1543, 0.7581], ["O", 0.864, 0.9491, 0.7151], ["O", 0.99, 0.5357, 0.6104], ["O", 0.0482, 0.1906, 0.924], ["O", 0.8285, 0.5356, 0.7662], ["N", 0.3647, 0.168, 0.9625], ["Si", 0.2501, 0.4163, 0.8001], ["O", 0.8891, 0.9222, 0.9137], ["O", 0.8442, 0.5161, 0.9171], ["O", 0.3648, 0.6929, 0.9662], ["O", 0.6915, 0.6857, 0.702], ["Si", 0.5493, 0.3807, 0.6853], ["O", 0.1542, 0.6762, 0.9042], ["Si", 0.2871, 0.0095, 0.9416], ["Al", 0.3838, 0.7425, 0.6472], ["Al", 0.809, 0.627, 0.6902], ["Si", 0.709, 0.1348, 0.7568], ["O", 0.9707, 0.9782, 0.6136], ["O", 0.2399, 0.3844, 0.6629], ["O", 0.7951, 0.6397, 0.9604], ["O", 0.6872, 0.8575, 0.6124], ["O", 0.1505, 0.3606, 0.966], ["O", 0.3029, 0.5926, 0.8041], ["Si", 0.3426, 0.9735, 0.6248], ["Si", 0.5829, 0.9871, 0.7135], ["Si", 0.7216, 0.5743, 0.9284], ["N", 0.0698, 0.3824, 0.8083], ["O", 0.0009, 0.0075, 0.9648], ["O", 0.8031, 0.1975, 0.6109], ["Si", 0.879, 0.2729, 0.8084], ["Si", 0.5111, 0.3335, 0.9542], ["Al", 0.7112, 0.8562, 0.9058], ["N", 0.3637, 0.1848, 0.785], ["O", 0.8519, 0.0737, 0.6501], ["O", 0.399, 0.807, 0.867], ["O", 0.6802, 0.6749, 0.9107], ["O", 0.7385, 0.2341, 0.6687], ["N", 0.7092, 0.4312, 0.7022], ["O", 0.1907, 0.5995, 0.6489], ["O", 0.4265, 0.998, 0.8201], ["Si", 0.648, 0.4945, 0.6235], ["Si", 0.8347, 0.2115, 0.6446], ["O", 0.0557, 0.9947, 0.7556], ["O", 0.3749, 0.6985, 0.611], ["Si", 0.221, 0.7309, 0.8733], ["O", 0.0709, 0.6445, 0.8013], ["O", 0.1988, 0.8702, 0.9639], ["O", 0.5564, 0.2938, 0.8195], ["O", 0.4837, 0.4606, 0.9681], ["Si", 0.7858, 0.3283, 0.6984], ["Si", 0.0257, 0.0304, 0.9307], ["O", 0.5163, 0.9791, 0.968], ["Si", 0.5143, 0.8345, 0.9557], ["Si", 0.1505, 0.5697, 0.8172], ["Si", 0.0509, 0.3375, 0.7675], ["Si", 0.3532, 0.5032, 0.6853], ["O", 0.7879, 0.7648, 0.7598], ["O", 0.6571, 0.356, 0.611], ["O", 0.8054, 0.8317, 0.6607], ["O", 0.1996, 0.9507, 0.6913], ["O", 0.6536, 0.3366, 0.9684], ["O", 0.1463, 0.5978, 0.8507], ["Si", 0.9199, 0.8759, 0.7382], ["Si", 0.8952, 0.5564, 0.7982], ["O", 0.5407, 0.084, 0.8698], ["O", 0.566, 0.4991, 0.7813], ["O", 0.5522, 0.8575, 0.9226], ["O", 0.6541, 0.8289, 0.968], ["O", 0.9596, 0.4194, 0.7034], ["O", 0.6239, 0.9679, 0.7464], ["Si", 0.1142, 0.5311, 0.7179], ["O", 0.1683, 0.3731, 0.6114], ["O", 0.0221, 0.5512, 0.9662], ["O", 0.9714, 0.3827, 0.9247], ["O", 0.4443, 0.0089, 0.7137], ["O", 0.3271, 0.1149, 0.6143], ["O", 0.6055, 0.1524, 0.7789], ["O", 0.4436, 0.651, 0.6682], ["O", 0.5083, 0.4975, 0.6104], ["Si", 0.8098, 0.3408, 0.9084], ["O", 0.1804, 0.8321, 0.6124], ["O", 0.8654, 0.1879, 0.9656], ["O", 0.3524, 0.893, 0.6527], ["O", 0.8402, 0.4003, 0.813], ["O", 0.1642, 0.0163, 0.9226], ["O", 0.9855, 0.3529, 0.6503], ["Al", 0.0631, 0.6574, 0.6382], ["O", 0.2502, 0.5126, 0.7098], ["Si", 0.7344, 0.847, 0.6917], ["Si", 0.0875, 0.7817, 0.6966], ["Al", 0.5589, 0.0241, 0.9066], ["O", 0.4902, 0.0029, 0.6088], ["O", 0.8152, 0.645, 0.8088], ["Si", 0.1512, 0.4293, 0.642], ["O", 0.578, 0.4105, 0.9244], ["O", 0.6799, 0.1987, 0.9213], ["O", 0.7944, 0.1424, 0.8295], ["O", 0.8289, 0.3191, 0.8761], ["O", 0.7109, 0.0018, 0.8861], ["O", 0.0803, 0.4814, 0.7511], ["O", 0.3918, 0.99, 0.9207], ["Al", 0.0331, 0.5772, 0.9304], ["Si", 0.4809, 0.1415, 0.8001], ["N", 0.9809, 0.6843, 0.6693], ["Si", 0.8282, 0.9314, 0.6337], ["Si", 0.4021, 0.954, 0.853], ["O", 0.958, 0.7649, 0.719], ["N", 0.6215, 0.9118, 0.6884], ["O", 0.7956, 0.6405, 0.6121], ["N", 0.1952, 0.313, 0.7697]]}, "structure_after_r2scan": {"lattice_angstrom": [[9.228, 5.328, 0.0], [-9.228, 5.328, 0.0], [0.0, 0.0, 47.476]], "sites_fractional": [["Si", 0.997, 0.5045, 0.5772], ["Si", 0.1642, 0.8274, 0.5763], ["Si", 0.9942, 0.9965, 0.5789], ["Si", 0.1653, 0.3391, 0.5777], ["Si", 0.3418, 0.672, 0.5779], ["Si", 0.3302, 0.1556, 0.5796], ["Si", 0.4959, 0.4971, 0.5763], ["Si", 0.6684, 0.8365, 0.5778], ["Si", 0.4997, 0.9994, 0.5746], ["Si", 0.6629, 0.3328, 0.5761], ["Si", 0.825, 0.6598, 0.5774], ["Si", 0.8278, 0.1717, 0.5775], ["C", 0.169, 0.6655, 0.564], ["C", 0.3287, 0.995, 0.563], ["C", 0.1652, 0.1656, 0.5674], ["C", 0.3327, 0.5009, 0.564], ["C", 0.5043, 0.8358, 0.5631], ["C", 0.4926, 0.3269, 0.5642], ["C", 0.6637, 0.6672, 0.5639], ["C", 0.8336, 0.0044, 0.5647], ["C", 0.6635, 0.1679, 0.563], ["C", 0.8296, 0.4987, 0.563], ["C", 0.9961, 0.8295, 0.5656], ["C", 0.9972, 0.3353, 0.5646], ["Si", 0.1676, 0.6664, 0.5244], ["Si", 0.3323, 0.9992, 0.5238], ["Si", 0.1667, 0.1665, 0.5255], ["Si", 0.3333, 0.5005, 0.5243], ["Si", 0.5011, 0.8334, 0.5239], ["Si", 0.4978, 0.3312, 0.5244], ["Si", 0.6661, 0.667, 0.5243], ["Si", 0.8334, 0.0012, 0.5247], ["Si", 0.6664, 0.1672, 0.5237], ["Si", 0.8326, 0.4997, 0.5239], ["Si", 0.9989, 0.8322, 0.5247], ["Si", 0.9993, 0.3337, 0.5246], ["C", 0.1667, 0.5, 0.511], ["C", 0.3333, 0.8333, 0.511], ["C", 0.1667, 1.0, 0.511], ["C", 0.3333, 0.3333, 0.511], ["C", 0.5, 0.6667, 0.511], ["C", 0.5, 0.1667, 0.511], ["C", 0.6667, 0.5, 0.511], ["C", 0.8333, 0.8333, 0.511], ["C", 0.6667, 1.0, 0.511], ["C", 0.8333, 0.3333, 0.511], ["C", 0.0, 0.6667, 0.511], ["C", 0.0, 0.1667, 0.511], ["Si", 0.1667, 0.5, 0.4711], ["Si", 0.3333, 0.8333, 0.4711], ["Si", 0.1667, 1.0, 0.4711], ["Si", 0.3333, 0.3333, 0.4711], ["Si", 0.5, 0.6667, 0.4711], ["Si", 0.5, 0.1667, 0.4711], ["Si", 0.6667, 0.5, 0.4711], ["Si", 0.8333, 0.8333, 0.4711], ["Si", 0.6667, 1.0, 0.4711], ["Si", 0.8333, 0.3333, 0.4711], ["Si", 0.0, 0.6667, 0.4711], ["Si", 0.0, 0.1667, 0.4711], ["C", 0.1667, 0.6667, 0.4579], ["C", 0.3333, 0.0, 0.4579], ["C", 0.1667, 0.1667, 0.4579], ["C", 0.3333, 0.5, 0.4579], ["C", 0.5, 0.8333, 0.4579], ["C", 0.5, 0.3333, 0.4579], ["C", 0.6667, 0.6667, 0.4579], ["C", 0.8333, 0.0, 0.4579], ["C", 0.6667, 0.1667, 0.4579], ["C", 0.8333, 0.5, 0.4579], ["C", 0.0, 0.8333, 0.4579], ["C", 0.0, 0.3333, 0.4579], ["Si", 0.1667, 0.6667, 0.4181], ["Si", 0.3333, 0.0, 0.4181], ["Si", 0.1667, 0.1667, 0.4181], ["Si", 0.3333, 0.5, 0.4181], ["Si", 0.5, 0.8333, 0.4181], ["Si", 0.5, 0.3333, 0.4181], ["Si", 0.6667, 0.6667, 0.4181], ["Si", 0.8333, 0.0, 0.4181], ["Si", 0.6667, 0.1667, 0.4181], ["Si", 0.8333, 0.5, 0.4181], ["Si", 0.0, 0.8333, 0.4181], ["Si", 0.0, 0.3333, 0.4181], ["C", 1.0, 0.5, 0.405], ["C", 0.1667, 0.8333, 0.405], ["C", 0.0, 0.0, 0.405], ["C", 0.1667, 0.3333, 0.405], ["C", 0.3333, 0.6667, 0.405], ["C", 0.3333, 0.1667, 0.405], ["C", 0.5, 0.5, 0.405], ["C", 0.6667, 0.8333, 0.405], ["C", 0.5, 1.0, 0.405], ["C", 0.6667, 0.3333, 0.405], ["C", 0.8333, 0.6667, 0.405], ["C", 0.8333, 0.1667, 0.405], ["Si", 1.0, 0.5, 0.3651], ["Si", 0.1667, 0.8333, 0.3651], ["Si", 0.0, 0.0, 0.3651], ["Si", 0.1667, 0.3333, 0.3651], ["Si", 0.3333, 0.6667, 0.3651], ["Si", 0.3333, 0.1667, 0.3651], ["Si", 0.5, 0.5, 0.3651], ["Si", 0.6667, 0.8333, 0.3651], ["Si", 0.5, 1.0, 0.3651], ["Si", 0.6667, 0.3333, 0.3651], ["Si", 0.8333, 0.6667, 0.3651], ["Si", 0.8333, 0.1667, 0.3651], ["C", 0.1667, 0.6667, 0.3518], ["C", 0.3333, 0.0, 0.3518], ["C", 0.1667, 0.1667, 0.3518], ["C", 0.3333, 0.5, 0.3518], ["C", 0.5, 0.8333, 0.3518], ["C", 0.5, 0.3333, 0.3518], ["C", 0.6667, 0.6667, 0.3518], ["C", 0.8333, 0.0, 0.3518], ["C", 0.6667, 0.1667, 0.3518], ["C", 0.8333, 0.5, 0.3518], ["C", 0.0, 0.8333, 0.3518], ["C", 0.0, 0.3333, 0.3518], ["H", 0.1667, 0.6667, 0.3293], ["H", 0.3333, 0.0, 0.3293], ["H", 0.1667, 0.1667, 0.3293], ["H", 0.3333, 0.5, 0.3293], ["H", 0.5, 0.8333, 0.3293], ["H", 0.5, 0.3333, 0.3293], ["H", 0.6667, 0.6667, 0.3293], ["H", 0.8333, 0.0, 0.3293], ["H", 0.6667, 0.1667, 0.3293], ["H", 0.8333, 0.5, 0.3293], ["H", 0.0, 0.8333, 0.3293], ["H", 0.0, 0.3333, 0.3293], ["Si", 0.0046, 0.5107, 0.9995], ["Si", 0.173, 0.8392, 0.9983], ["Si", 0.0009, 0.0004, 0.9989], ["Si", 0.1653, 0.3391, 0.9999], ["Si", 0.3375, 0.6698, 0.001], ["Si", 0.3374, 0.1655, 0.9994], ["Si", 0.4964, 0.494, 0.0016], ["Si", 0.6684, 0.8323, 0.0022], ["Si", 0.5047, 0.9988, 0.0019], ["Si", 0.6675, 0.333, 0.0022], ["Si", 0.8252, 0.6595, 0.9957], ["Si", 0.8394, 0.171, 0.0001], ["C", 0.1719, 0.6729, 0.0128], ["C", 0.3365, 0.0009, 0.0134], ["C", 0.1686, 0.1692, 0.0115], ["C", 0.333, 0.5009, 0.0132], ["C", 0.5026, 0.8329, 0.0154], ["C", 0.4994, 0.3304, 0.015], ["C", 0.6663, 0.6634, 0.0126], ["C", 0.8364, 0.0017, 0.013], ["C", 0.6708, 0.1672, 0.0132], ["C", 0.8346, 0.5026, 0.0125], ["C", 0.998, 0.8296, 0.0101], ["C", 0.001, 0.3396, 0.0135], ["Si", 0.1678, 0.6682, 0.0528], ["Si", 0.3336, 0.0, 0.053], ["Si", 0.1672, 0.1673, 0.0523], ["Si", 0.3329, 0.5, 0.0531], ["Si", 0.4999, 0.8329, 0.054], ["Si", 0.4992, 0.3321, 0.0538], ["Si", 0.6673, 0.6657, 0.0528], ["Si", 0.8341, 0.0006, 0.053], ["Si", 0.6677, 0.1667, 0.0532], ["Si", 0.8338, 0.5014, 0.0526], ["Si", 0.9988, 0.8315, 0.0517], ["Si", 0.9999, 0.3347, 0.053], ["C", 0.1667, 0.5, 0.0662], ["C", 0.3333, 0.8333, 0.0662], ["C", 0.1667, 1.0, 0.0662], ["C", 0.3333, 0.3333, 0.0662], ["C", 0.5, 0.6667, 0.0662], ["C", 0.5, 0.1667, 0.0662], ["C", 0.6667, 0.5, 0.0662], ["C", 0.8333, 0.8333, 0.0662], ["C", 0.6667, 1.0, 0.0662], ["C", 0.8333, 0.3333, 0.0662], ["C", 0.0, 0.6667, 0.0662], ["C", 0.0, 0.1667, 0.0662], ["Si", 0.1667, 0.5, 0.1061], ["Si", 0.3333, 0.8333, 0.1061], ["Si", 0.1667, 1.0, 0.1061], ["Si", 0.3333, 0.3333, 0.1061], ["Si", 0.5, 0.6667, 0.1061], ["Si", 0.5, 0.1667, 0.1061], ["Si", 0.6667, 0.5, 0.1061], ["Si", 0.8333, 0.8333, 0.1061], ["Si", 0.6667, 1.0, 0.1061], ["Si", 0.8333, 0.3333, 0.1061], ["Si", 0.0, 0.6667, 0.1061], ["Si", 0.0, 0.1667, 0.1061], ["C", 0.1667, 0.6667, 0.1194], ["C", 0.3333, 0.0, 0.1194], ["C", 0.1667, 0.1667, 0.1194], ["C", 0.3333, 0.5, 0.1194], ["C", 0.5, 0.8333, 0.1194], ["C", 0.5, 0.3333, 0.1194], ["C", 0.6667, 0.6667, 0.1194], ["C", 0.8333, 0.0, 0.1194], ["C", 0.6667, 0.1667, 0.1194], ["C", 0.8333, 0.5, 0.1194], ["C", 0.0, 0.8333, 0.1194], ["C", 0.0, 0.3333, 0.1194], ["Si", 0.1667, 0.6667, 0.1591], ["Si", 0.3333, 0.0, 0.1591], ["Si", 0.1667, 0.1667, 0.1591], ["Si", 0.3333, 0.5, 0.1591], ["Si", 0.5, 0.8333, 0.1591], ["Si", 0.5, 0.3333, 0.1591], ["Si", 0.6667, 0.6667, 0.1591], ["Si", 0.8333, 0.0, 0.1591], ["Si", 0.6667, 0.1667, 0.1591], ["Si", 0.8333, 0.5, 0.1591], ["Si", 0.0, 0.8333, 0.1591], ["Si", 0.0, 0.3333, 0.1591], ["C", 1.0, 0.5, 0.1722], ["C", 0.1667, 0.8333, 0.1722], ["C", 0.0, 0.0, 0.1722], ["C", 0.1667, 0.3333, 0.1722], ["C", 0.3333, 0.6667, 0.1722], ["C", 0.3333, 0.1667, 0.1722], ["C", 0.5, 0.5, 0.1722], ["C", 0.6667, 0.8333, 0.1722], ["C", 0.5, 1.0, 0.1722], ["C", 0.6667, 0.3333, 0.1722], ["C", 0.8333, 0.6667, 0.1722], ["C", 0.8333, 0.1667, 0.1722], ["Si", 1.0, 0.5, 0.2121], ["Si", 0.1667, 0.8333, 0.2121], ["Si", 0.0, 0.0, 0.2121], ["Si", 0.1667, 0.3333, 0.2121], ["Si", 0.3333, 0.6667, 0.2121], ["Si", 0.3333, 0.1667, 0.2121], ["Si", 0.5, 0.5, 0.2121], ["Si", 0.6667, 0.8333, 0.2121], ["Si", 0.5, 1.0, 0.2121], ["Si", 0.6667, 0.3333, 0.2121], ["Si", 0.8333, 0.6667, 0.2121], ["Si", 0.8333, 0.1667, 0.2121], ["C", 0.1667, 0.6667, 0.2254], ["C", 0.3333, 0.0, 0.2254], ["C", 0.1667, 0.1667, 0.2254], ["C", 0.3333, 0.5, 0.2254], ["C", 0.5, 0.8333, 0.2254], ["C", 0.5, 0.3333, 0.2254], ["C", 0.6667, 0.6667, 0.2254], ["C", 0.8333, 0.0, 0.2254], ["C", 0.6667, 0.1667, 0.2254], ["C", 0.8333, 0.5, 0.2254], ["C", 0.0, 0.8333, 0.2254], ["C", 0.0, 0.3333, 0.2254], ["H", 0.1667, 0.6667, 0.248], ["H", 0.3333, 0.0, 0.248], ["H", 0.1667, 0.1667, 0.248], ["H", 0.3333, 0.5, 0.248], ["H", 0.5, 0.8333, 0.248], ["H", 0.5, 0.3333, 0.248], ["H", 0.6667, 0.6667, 0.248], ["H", 0.8333, 0.0, 0.248], ["H", 0.6667, 0.1667, 0.248], ["H", 0.8333, 0.5, 0.248], ["H", 0.0, 0.8333, 0.248], ["H", 0.0, 0.3333, 0.248], ["O", 0.363, 0.3744, 0.8199], ["Si", 0.0063, 0.2744, 0.9457], ["O", 0.4514, 0.1903, 0.6798], ["O", 0.3212, 0.1496, 0.7281], ["Al", 0.732, 0.1336, 0.8633], ["Si", 0.3553, 0.0685, 0.7041], ["O", 0.7243, 0.1763, 0.7235], ["N", 0.8773, 0.2001, 0.774], ["O", 0.4462, 0.4203, 0.6976], ["O", 0.6297, 0.4679, 0.6568], ["O", 0.2281, 0.8709, 0.8616], ["Si", 0.471, 0.3379, 0.8014], ["O", 0.1631, 0.6813, 0.7137], ["Si", 0.7412, 0.6026, 0.7774], ["Al", 0.2302, 0.1388, 0.7589], ["O", 0.8703, 0.9337, 0.7151], ["O", 0.9911, 0.5306, 0.6104], ["O", 0.045, 0.1854, 0.9239], ["O", 0.8313, 0.5207, 0.7663], ["N", 0.3633, 0.1657, 0.9624], ["Si", 0.2527, 0.3991, 0.801], ["O", 0.8855, 0.916, 0.9142], ["O", 0.8422, 0.5119, 0.9168], ["O", 0.3621, 0.6902, 0.9662], ["O", 0.6962, 0.6713, 0.7014], ["Si", 0.5511, 0.365, 0.6854], ["O", 0.1525, 0.6671, 0.9042], ["Si", 0.2852, 0.0068, 0.9417], ["Al", 0.3837, 0.7322, 0.6472], ["Al", 0.8137, 0.6107, 0.6914], ["Si", 0.7134, 0.1185, 0.7575], ["O", 0.9717, 0.9733, 0.6132], ["O", 0.2394, 0.3716, 0.6624], ["O", 0.7946, 0.6376, 0.9602], ["O", 0.6887, 0.851, 0.6124], ["O", 0.1485, 0.3583, 0.9657], ["O", 0.3063, 0.5756, 0.805], ["Si", 0.3422, 0.9677, 0.6249], ["Si", 0.589, 0.9732, 0.7142], ["Si", 0.7199, 0.5705, 0.9284], ["N", 0.0733, 0.3661, 0.8093], ["O", 0.0003, 0.0044, 0.9649], ["O", 0.8028, 0.189, 0.6109], ["Si", 0.8825, 0.257, 0.8089], ["Si", 0.5091, 0.3312, 0.9541], ["Al", 0.7077, 0.8503, 0.9061], ["N", 0.3694, 0.1716, 0.7855], ["O", 0.8528, 0.0647, 0.6501], ["O", 0.3984, 0.7952, 0.8671], ["O", 0.6774, 0.6699, 0.9104], ["O", 0.7395, 0.2211, 0.6692], ["N", 0.7099, 0.4147, 0.7027], ["O", 0.1917, 0.5897, 0.6487], ["O", 0.4288, 0.9829, 0.8201], ["Si", 0.6483, 0.487, 0.6236], ["Si", 0.8354, 0.2018, 0.6445], ["O", 0.0588, 0.98, 0.7561], ["O", 0.3768, 0.6934, 0.6108], ["Si", 0.2201, 0.719, 0.8732], ["O", 0.0765, 0.6282, 0.8009], ["O", 0.197, 0.8679, 0.9639], ["O", 0.5613, 0.279, 0.8201], ["O", 0.4819, 0.4584, 0.9679], ["Si", 0.7877, 0.313, 0.699], ["Si", 0.0231, 0.0256, 0.9308], ["O", 0.5151, 0.9768, 0.9679], ["Si", 0.5114, 0.8313, 0.9557], ["Si", 0.154, 0.5537, 0.8178], ["Si", 0.0555, 0.3211, 0.7679], ["Si", 0.354, 0.4889, 0.685], ["O", 0.7898, 0.7488, 0.76], ["O", 0.6571, 0.3498, 0.6105], ["O", 0.8104, 0.8233, 0.6603], ["O", 0.2029, 0.9351, 0.6925], ["O", 0.6517, 0.3351, 0.9682], ["O", 0.1472, 0.5842, 0.851], ["Si", 0.9234, 0.86, 0.7387], ["Si", 0.9008, 0.5418, 0.798], ["O", 0.5368, 0.074, 0.8699], ["O", 0.5702, 0.4856, 0.7825], ["O", 0.547, 0.8516, 0.9226], ["O", 0.6518, 0.8264, 0.9678], ["O", 0.9615, 0.402, 0.7039], ["O", 0.6281, 0.9517, 0.7471], ["Si", 0.1161, 0.5136, 0.7184], ["O", 0.1692, 0.3665, 0.6112], ["O", 0.0188, 0.547, 0.966], ["O", 0.9686, 0.3773, 0.9244], ["O", 0.4495, 0.9939, 0.7143], ["O", 0.3258, 0.1088, 0.6142], ["O", 0.6105, 0.1378, 0.7795], ["O", 0.4421, 0.638, 0.6681], ["O", 0.509, 0.4913, 0.6107], ["Si", 0.8066, 0.336, 0.9082], ["O", 0.1805, 0.8272, 0.6124], ["O", 0.8637, 0.1845, 0.9655], ["O", 0.3519, 0.8832, 0.6523], ["O", 0.8452, 0.3856, 0.8127], ["O", 0.1619, 0.0124, 0.9225], ["O", 0.9859, 0.3441, 0.65], ["Al", 0.0651, 0.6493, 0.6383], ["O", 0.2506, 0.4936, 0.7099], ["Si", 0.7395, 0.8331, 0.6916], ["Si", 0.0907, 0.7656, 0.6975], ["Al", 0.5564, 0.0194, 0.907], ["O", 0.4894, 0.999, 0.6088], ["O", 0.8226, 0.6316, 0.8089], ["Si", 0.1517, 0.4195, 0.6419], ["O", 0.5762, 0.4067, 0.9243], ["O", 0.6773, 0.1946, 0.9213], ["O", 0.7951, 0.1295, 0.8304], ["O", 0.8241, 0.3133, 0.8758], ["O", 0.7094, 0.9971, 0.8869], ["O", 0.0832, 0.464, 0.7516], ["O", 0.3888, 0.986, 0.9206], ["Al", 0.0304, 0.5709, 0.9303], ["Si", 0.4857, 0.1277, 0.8004], ["N", 0.984, 0.672, 0.6701], ["Si", 0.83, 0.9233, 0.6336], ["Si", 0.4011, 0.9416, 0.8531], ["O", 0.9613, 0.7472, 0.7202], ["N", 0.626, 0.8975, 0.6889], ["O", 0.7947, 0.6338, 0.612], ["N", 0.1994, 0.297, 0.7706]]}, "definitions": "The barrier for holes is the channel's valence edge less the insulator's, and that for electrons is the insulator's conduction edge less the channel's. By our own rule, the glass's valence edge passes over one filled level for every 20 anions, which in oxides usually puts it 0.2 to 0.7 eV under the highest, and with nitrogen can put it further. Its conduction edge passes over up to as many empty levels that are spread over fewer than ten atoms.", "run_times": ["r²SCAN and HSE06 on the channel's crystal (8 atoms): 8 s on 16 vCPUs (Intel Xeon).", "melt, quench and vibrations of the glass with PET-MAD, 6 runs (118 atoms): 1,769 to 3,896 s each on 4 vCPUs (AMD EPYC).", "r²SCAN relaxation of the glass in the DFT code, 6 runs (118 atoms): 90 to 330 s each on 16 vCPUs (AMD EPYC, Intel Xeon).", "levels of the glass in the DFT code, once with HSE06 and twice with dielectric-dependent PBE0, 6 runs (118 atoms): 316 to 517 s each on 16 vCPUs (AMD EPYC, Intel Xeon).", "melt and quench of the insulator on the channel with PET-MAD, 10 runs (292 atoms): 755 to 5,074 s each on 16 vCPUs (AMD EPYC, Intel Xeon).", "r²SCAN relaxation of the stack in the DFT code, 10 runs (388 atoms): 154 to 394 s each on 16 vCPUs (AMD EPYC, Intel Xeon)."]}